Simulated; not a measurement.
{"formula": "YPt4", "space_group": "Imma", "property": "relaxed structure and formation energy", "method": {"name": "r²SCAN", "program": "our DFT code", "known_error": "On alloys and other crystals with few anions or none in our tests, it missed measured formation enthalpies by 0.05 eV per atom and volumes by 1.5% on average. Its competing phases and elements may have used any of our builds. Put on one zero, their energies agreed within 0.13 meV per atom in nine of ten, but about one magnetic run in fifty ended in another state."}, "notes": ["A learned potential took the relaxation's first steps, and DFT finished it. No distortion of lower symmetry was looked for, except any that an order of spins or orbitals brings, so the crystal may be unstable against one.", "The values with spin–orbit coupling rest on a further run, with no atom moved. All the others leave it out. In our tests on six compounds, our DFT code and VASP differed by 0.01 eV per atom on average in the coupling's effect on the formation energy.", "The hull is built from a list of measured and predicted phases of these elements, in the same method. Most of those were relaxed by a learned potential and then loosely by DFT, which in a few left the potential's cell as it was.", "In our tests the cohesive energies of 22 transition metals missed by 0.4 eV per atom on average, and a compound carries its elements' errors in proportion.", "The states at the Fermi level are averaged over about 0.1 eV.", "A label such as Pt1 counts that element's sites, in the structure's order.", "The formation energy is relative to hcp Y (ferromagnetic in r²SCAN, unlike the real metal; the moments lower that metal by about 40 meV per Y atom) and fcc Pt."], "structure": {"cell": {"a": 4.283, "b": 5.756, "c": 13.907}, "sites": [["Y", "4e", 0, 0.25, 0.3931], ["Pt", "4a", 0, 0, 0], ["Pt", "4e", 0, 0.25, 0.6075], ["Pt", "8h", 0, 0.0169, 0.8055]], "relaxed_in": "r²SCAN", "before_relaxation": {"source": "a calculated one from the Alexandria database", "space_group": "Imma", "cell": {"a": 4.306, "b": 5.819, "c": 14.005}, "sites": [["Y", "4e", 0, 0.25, 0.3924], ["Pt", "4a", 0, 0, 0], ["Pt", "4e", 0, 0.25, 0.6066], ["Pt", "8h", 0, 0.017, 0.8056]]}}, "values": {"formation_energy_eV_per_atom": -0.83, "energy_above_hull_meV_per_atom": 37, "cohesive_energy_eV_per_atom": 6.2, "band_gap_eV": 0.0, "states_at_fermi_level_per_eV_per_atom": 0.64, "unenhanced_sommerfeld_coefficient_mJ_per_K2_per_mol_of_atoms": 1.51, "density_g_per_cm3": 16.84, "volume_Å3_per_atom": 17.14, "magnetic_order": "none", "formation_energy_with_spin_orbit_eV_per_atom": -0.792, "band_gap_with_spin_orbit_eV": 0.0, "states_at_fermi_level_with_spin_orbit_per_eV_per_atom": 0.67, "dimensions_of_bonding": 3, "is_polar": false, "nearest_neighbours_Å": {"Pt–Pt": 2.64, "Y–Pt": 2.88}, "neighbours": {"Y": "13 Pt at 2.88 to 3.16 Å", "Pt1": "8 Pt (2 at 2.71, 2 at 2.88 and 4 at 2.98 Å) and 4 Y at 2.98 Å [cuboctahedron]", "Pt2": "10 Pt (4 at 2.80, 4 at 2.98 and 2 at 3.06 Å) and 3 Y (2 at 2.88 and 1 at 2.98 Å)", "Pt3": "8 Pt at 2.64 to 3.07 Å and 3 Y (2 at 2.90 and 1 at 3.16 Å)"}, "lowest_mixture_of_other_formulas": [{"formula": "YPt5", "space_group": "P6/mmm", "share_of_atoms": 0.6, "formation_energy_eV_per_atom": -0.741, "structure_is_by_analogy": true}, {"formula": "YPt3", "space_group": "Pm-3m", "share_of_atoms": 0.4, "formation_energy_eV_per_atom": -1.057, "structure_is_from": "the Materials Project"}], "energy_above_that_mixture_meV_per_atom": 37}, "notes_on_the_results": {"notes": ["Another structure of this formula, one built by analogy in space group C2/m, lies 35 meV per atom below the crystal. That structure has a formation energy of −0.865 eV per atom and 17.8 Å³ per atom, and is listed with 15 atoms in its primitive cell. On its own mesh of k-points, that structure's gap is zero in r²SCAN.", "The relaxed crystal is itself among the listed phases, one from Alexandria.", "No lower state came from starting with parallel spins."]}, "run_times": {"relaxation_and_ground_state": ["The learned potential PET-MAD, first guess at the structure, which DFT may not use (10 atoms): 12 s on 4 vCPUs (Intel Xeon).", "Our DFT code, r²SCAN single point, 5 runs (10 atoms): from 6 s (200 k-points, light settings) to 37 s (200 k-points, spin-polarised, light settings) on 4 vCPUs, summing to 90 s.", "Our DFT code, r²SCAN relaxation (10 atoms, 240 k-points, 5 steps): 28 s on 4 vCPUs (AMD EPYC).", "Our DFT code, r²SCAN single point with band energies (10 atoms, 243 k-points, bands at 220 k-points): 15 s on 4 vCPUs (AMD EPYC 9R45).", "Our DFT code, r²SCAN single point with density of states (10 atoms, 135 k-points, 1,080-point k-mesh for the density of states): 22 s on 4 vCPUs (AMD EPYC).", "Our DFT code, r²SCAN+SOC single point with density of states (10 atoms, 135 k-points, 1,080-point k-mesh for the density of states): 4 s on one H100 GPU.", "Together these used 11 vCPU-minutes and 4 s of an H100."]}}